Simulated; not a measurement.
{"formula": "MnZn3", "space_group": "Pm-3m", "property": "thermal expansion", "method": {"name": "the quasi-harmonic approximation to first order (Grüneisen's relation), by finite displacements in r²SCAN", "program": "The DFT code for the forces and stresses, with our own scripts for the phonons and their sums", "known_error": "In our test of r²SCAN on 24 metals, mostly elements, the mean coefficient near 300 K was typically 10% from the measured one, and nine in ten were within 27%."}, "notes": ["The phonons are frozen waves at 2 special wavevectors, in supercells of up to 16 atoms, with the crystal pulled and pushed by up to 0.8%.", "The modes and the stiffness are kept as at 0 K, so above 300 K a real crystal's coefficient usually rises further than these do.", "The full quasi-harmonic approximation, which lets the crystal soften as it swells, is no surer than the first order. Here the full approximation takes each frequency as a straight line in the strain. In our test on seven cubic crystals, a fifth to a third of its rise over the first-order value came from that simplification.", "In our test, a finer set of wavevectors typically moved the Grüneisen parameter of a group of modes by under 0.1, but by up to 0.4, and its mean frequency by up to 6%.", "The listed modes are at the volume of 0 K, and their Grüneisen parameters are for pressure from all sides. A single mode's is less sure than a group's, above all at a low frequency.", "Left out are defects, melting and other changes of phase, and any anharmonicity beyond the modes' shift with strain.", "The spins are held in their order of 0 K at every temperature, so the change of volume as that order is lost, as in Invar, is left out too, as is their heat capacity.", "In our test the first-order coefficient in plain r²SCAN was 15% too low for Ti, and 11% for Cu.", "In our test of r²SCAN on magnetic metals, the mean coefficient was 1% too high for Fe, 18% too high for Co, 19% too low for Ni (against values from memory), and 2.4 times the measured one for Cr, which is near its Néel point.", "A mean coefficient is over the directions, and at one temperature unless a range is named. The bulk moduli are Reuss's bound. Those at 0 and 300 K are the static lattice's at those temperatures' volumes, so they have only the softening that comes from swelling. The modes are grouped by frequency, and their Grüneisen parameters are weighted by heat capacity. Those, the thermal pressures and any compliances are at the volume of 0 K with zero-point motion, and the mean coefficient is the thermal pressure over three times the modulus there.", "Wavevectors q are in the reciprocal axes of the conventional cell.", "The remaining notes are on the crystal's structure and ground state.", "r²SCAN can give a metal moments that are too large, or that the real one lacks, and can choose the wrong order."], "caution": "The crystal's structure or ground state is in some doubt; see the notes after the results.", "values": {"mean_linear_expansion_at_300_K_1e-6_per_K": 19.8, "mean_linear_expansion_by_temperature_1e-6_per_K": {"100 K": 13.9, "200 K": 18.6, "300 K": 19.8, "400 K": 20, "500 K": 20, "700 K": 21, "1000 K": null, "1300 K": null}, "mean_linear_expansion_from_300_to_1000_K_1e-6_per_K": null, "fully_quasi_harmonic_expansion_at_300_K_1e-6_per_K": 22, "electrons_part_of_expansion_1e-6_per_K": 0.1, "mean_gruneisen_parameter_at_300_K": 1.92, "mean_frequency_by_third_of_the_modes_cm-1": {"lowest": 105, "middle": 144, "highest": 208}, "gruneisen_parameter_by_third_of_the_modes": {"lowest": 1.9, "middle": 1.9, "highest": 2.0}, "part_of_mean_expansion_by_third_of_the_modes_1e-6_per_K": {"lowest": 6.4, "middle": 6.7, "highest": 6.5}, "thermal_pressure_at_300_K_MPa_per_K": 5.5, "zero_point_swelling_percent_of_volume": 0.68, "volume_at_300_K_Å3_per_atom": 14.09, "density_at_300_K_g_per_cm3": 7.4, "static_bulk_modulus_GPa": 95, "bulk_modulus_at_0_K_GPa": 93, "bulk_modulus_at_300_K_GPa": 88, "heat_capacity_at_constant_pressure_at_300_K_J_per_K_mol_atoms": 24.8, "specific_heat_at_300_K_J_per_g_K": 0.396, "electrons_part_of_heat_capacity_J_per_K_mol_atoms": 0.2, "calculated_wavevectors": [{"at": "q = (1/4, 1/4, 0)", "percent_of_zone": 50.0, "modes_as_cm-1_and_gruneisen_parameter": [[69, 1.2], [83, 2.2], [128, 2.1], [134, 2.0], [139, 1.9], [143, 2.0], [146, 2.0], [156, 2.1], [176, 2.04], [208, 2.05], [210, 1.93], [225, 1.9]]}, {"at": "q = (1/2, 1/4, 1/4)", "percent_of_zone": 50.0, "modes_as_cm-1_and_gruneisen_parameter": [[107, 1.9], [107, 1.9], [111, 1.7], [112, 1.7], [123, 2.1], [131, 1.7], [143, 2.0], [158, 2.0], [191, 2.1], [209, 1.92], [221, 1.9], [224, 2.0]]}]}, "measured": ["Measured: volume 14.38 Å³/atom (diffraction)."], "structure": {"cell": {"a": 3.809}, "sites": [["Mn", "1a", 0, 0, 0], ["Zn", "3c", 0, 0.5, 0.5]], "relaxed_in": "r²SCAN", "starting_structure": "a measured one from the Crystallography Open Database"}, "ground_state": {"method": "r²SCAN", "program": "dft", "energy_above_hull_meV_per_atom": 0, "magnetic_order": "antiferromagnetic"}, "notes_on_the_results": {"notes": ["The wavevectors were chosen by the learned potential PET-OMat, which gives 17.7 × 10⁻⁶/K for the mean coefficient at 300 K, on a structure that the potential relaxed and DFT didn't. In our tests such a set typically missed a denser one's mean coefficient by 1%, and one time in ten by 4%.", "By 1000 K its mean length has changed by over 1.7%, beyond which this first-order theory isn't trusted. At face value, and if the crystal stays solid, its mean coefficients in 10⁻⁶/K are 20.9 at 1000 K, 21.1 at 1300 K and an average of 20.6 from 300 to 1000 K, none of which is counted as a result.", "No mode at these wavevectors has a negative Grüneisen parameter.", "In DFT the crystal has no imaginary mode at the wavevectors that were calculated for these numbers, near the volume that zero-point motion gives it. The electrons are smeared by 0.25 eV, which can hide an instability that comes from states near the Fermi level. The crystal is stable throughout the zone in the learned potential PET-OMat, on a structure that the potential relaxed and DFT didn't.", "A separate calculation of its harmonic spectrum, by frozen waves, found no imaginary mode at its own wavevectors.", "The remaining notes are on the crystal's structure and ground state.", "In its magnetic order, a distortion strains the crystal by up to 0.4%, which is averaged out in the structure that is given."]}, "run_times": {"this_property": ["The learned potential PET-OMat, relaxation, and quasi-harmonic phonons in supercells (4-atom unit cell): 41 s on 4 vCPUs (AMD EPYC).", "r²SCAN single point, 18 runs (spin-polarised): from 10 s (8 atoms, 1,296 k-points) to 44 s (16 atoms, 120 k-points) on 16 vCPUs (AMD EPYC), summing to 7.0 min.", "Together these used 1.9 vCPU-hours."]}}